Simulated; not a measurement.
{"material": "amorphous GaYO₃ on 4H-SiC", "family": "amorphous insulators on GaN and silicon carbide", "design": {"channel": "4H-SiC", "host": "Y", "guest": "Ga", "share": 0.5, "nitrogen": 0}, "what": "one periodic stack of amorphous GaYO₃ and 4H-SiC(0001), with two interfaces", "formula": "Ga20Y20C120H24O72Si120", "method": "Quenched from the melt with the learned potential PET-MAD, and partly relaxed in r²SCAN with the channel's inner planes held. The barriers use this stack's line-up, HSE06 edges for the channel, and dielectric-dependent PBE0 edges for the vibrating glass. The channel is two mirrored halves, whose backs are capped with hydrogen and face each other across a gap.", "check_against_measurements": {"summary": "Barriers for holes were compared with 18 photoemission values from three groups, mostly of simple oxides on GaN. A change of insulator within one group's values was 0.63 eV off, against 1.03 eV for predicting no change, but among the metal oxides alone it was hardly better than predicting no change. Barriers for electrons failed the same check (1.6 eV off, no better than no change), and oxynitrides, the interface's own dipole and the other properties are unchecked.", "properties": {"barrier for holes": {"bar": "missed, with an error in a change of 0.63 eV, where 0.5 was allowed and predicting no change gives 1.03", "least_change_taken_as_resolved": "0.65 eV"}}, "failed": {"barrier for electrons": "an error in a change of 1.63 eV, against a bar of 0.50 and 1.60 for predicting no change"}}, "known_limit": "Against 12 measured cases on GaN and SiC, ten of this method's conduction edges were within about 0.8 eV, as often high as low. MgO's was about 3 eV too low, and that of an oxide of Al and Ti 1.5 eV too high. So a change in the barrier for electrons between insulators was no better than predicting none.", "caveats": ["By our own rule, a cell is partly crystallised if its cations' strongest Bragg peak is over half a perfect crystal's. Glassy ones have 0.15 to 0.4 of it, and some lie between.", "The hybrid's gaps of these glasses can miss those of real films by about 2 eV either way. Silica's is 9.9 eV against a measured 8.9 (Afanas'ev and Stesmans, 2000), and MgO's barriers on GaN are 2.3 eV for holes and 0.1 for electrons, against a measured 1.2 and 2.8 (Supardan and colleagues, 2019)."], "quench_ps": 13.8, "partly_crystallised": false, "strongest_bragg_peak_of_the_cations": 0.236, "barriers_ev": {"electrons": -0.116, "holes": 2.403}, "r2scan_gap_at_one_k_point_ev": 2.307, "largest_force_left_ev_angstrom": 0.092, "structure_from_learned_potential": {"lattice_angstrom": [[9.228, 5.328, 0.0], [-9.228, 5.328, 0.0], [0.0, 0.0, 44.86]], "sites_fractional": [["Si", 0.999, 0.5015, 0.6109], ["Si", 0.1638, 0.834, 0.6108], ["Si", 0.0015, 0.0018, 0.6092], ["Si", 0.1665, 0.3353, 0.6087], ["Si", 0.3313, 0.6679, 0.6125], ["Si", 0.3323, 0.1686, 0.6123], ["Si", 0.4997, 0.5041, 0.613], ["Si", 0.6696, 0.8356, 0.6117], ["Si", 0.4998, 0.0047, 0.6104], ["Si", 0.6665, 0.3356, 0.6113], ["Si", 0.8352, 0.6705, 0.61], ["Si", 0.8303, 0.1686, 0.61], ["C", 0.1661, 0.668, 0.5974], ["C", 0.3314, 0.0008, 0.5972], ["C", 0.1672, 0.1688, 0.5963], ["C", 0.3339, 0.5039, 0.5971], ["C", 0.5001, 0.8345, 0.5987], ["C", 0.4998, 0.3363, 0.5982], ["C", 0.6669, 0.6691, 0.5974], ["C", 0.8332, 0.0024, 0.597], ["C", 0.6656, 0.1695, 0.5962], ["C", 0.8332, 0.5017, 0.5971], ["C", 0.0006, 0.8355, 0.5958], ["C", 0.9979, 0.3348, 0.5966], ["Si", 0.1667, 0.6668, 0.555], ["Si", 0.3328, 0.0003, 0.555], ["Si", 0.1672, 0.167, 0.5545], ["Si", 0.3339, 0.5011, 0.555], ["Si", 0.4997, 0.8329, 0.5554], ["Si", 0.4998, 0.3339, 0.5556], ["Si", 0.6663, 0.667, 0.5551], ["Si", 0.833, 0.0001, 0.5547], ["Si", 0.6662, 0.1673, 0.5545], ["Si", 0.8332, 0.5001, 0.5548], ["Si", 0.0003, 0.8336, 0.5543], ["Si", 0.9994, 0.3336, 0.5545], ["C", 0.1667, 0.5, 0.5408], ["C", 0.3333, 0.8333, 0.5408], ["C", 0.1667, 1.0, 0.5408], ["C", 0.3333, 0.3333, 0.5408], ["C", 0.5, 0.6667, 0.5408], ["C", 0.5, 0.1667, 0.5408], ["C", 0.6667, 0.5, 0.5408], ["C", 0.8333, 0.8333, 0.5408], ["C", 0.6667, 1.0, 0.5408], ["C", 0.8333, 0.3333, 0.5408], ["C", 0.0, 0.6667, 0.5408], ["C", 0.0, 0.1667, 0.5408], ["Si", 0.1667, 0.5, 0.4986], ["Si", 0.3333, 0.8333, 0.4986], ["Si", 0.1667, 1.0, 0.4986], ["Si", 0.3333, 0.3333, 0.4986], ["Si", 0.5, 0.6667, 0.4986], ["Si", 0.5, 0.1667, 0.4986], ["Si", 0.6667, 0.5, 0.4986], ["Si", 0.8333, 0.8333, 0.4986], ["Si", 0.6667, 1.0, 0.4986], ["Si", 0.8333, 0.3333, 0.4986], ["Si", 0.0, 0.6667, 0.4986], ["Si", 0.0, 0.1667, 0.4986], ["C", 0.1667, 0.6667, 0.4846], ["C", 0.3333, 0.0, 0.4846], ["C", 0.1667, 0.1667, 0.4846], ["C", 0.3333, 0.5, 0.4846], ["C", 0.5, 0.8333, 0.4846], ["C", 0.5, 0.3333, 0.4846], ["C", 0.6667, 0.6667, 0.4846], ["C", 0.8333, 0.0, 0.4846], ["C", 0.6667, 0.1667, 0.4846], ["C", 0.8333, 0.5, 0.4846], ["C", 0.0, 0.8333, 0.4846], ["C", 0.0, 0.3333, 0.4846], ["Si", 0.1667, 0.6667, 0.4425], ["Si", 0.3333, 0.0, 0.4425], ["Si", 0.1667, 0.1667, 0.4425], ["Si", 0.3333, 0.5, 0.4425], ["Si", 0.5, 0.8333, 0.4425], ["Si", 0.5, 0.3333, 0.4425], ["Si", 0.6667, 0.6667, 0.4425], ["Si", 0.8333, 0.0, 0.4425], ["Si", 0.6667, 0.1667, 0.4425], ["Si", 0.8333, 0.5, 0.4425], ["Si", 0.0, 0.8333, 0.4425], ["Si", 0.0, 0.3333, 0.4425], ["C", 1.0, 0.5, 0.4286], ["C", 0.1667, 0.8333, 0.4286], ["C", 0.0, 0.0, 0.4286], ["C", 0.1667, 0.3333, 0.4286], ["C", 0.3333, 0.6667, 0.4286], ["C", 0.3333, 0.1667, 0.4286], ["C", 0.5, 0.5, 0.4286], ["C", 0.6667, 0.8333, 0.4286], ["C", 0.5, 1.0, 0.4286], ["C", 0.6667, 0.3333, 0.4286], ["C", 0.8333, 0.6667, 0.4286], ["C", 0.8333, 0.1667, 0.4286], ["Si", 1.0, 0.5, 0.3864], ["Si", 0.1667, 0.8333, 0.3864], ["Si", 0.0, 0.0, 0.3864], ["Si", 0.1667, 0.3333, 0.3864], ["Si", 0.3333, 0.6667, 0.3864], ["Si", 0.3333, 0.1667, 0.3864], ["Si", 0.5, 0.5, 0.3864], ["Si", 0.6667, 0.8333, 0.3864], ["Si", 0.5, 1.0, 0.3864], ["Si", 0.6667, 0.3333, 0.3864], ["Si", 0.8333, 0.6667, 0.3864], ["Si", 0.8333, 0.1667, 0.3864], ["C", 0.1667, 0.6667, 0.3723], ["C", 0.3333, 0.0, 0.3723], ["C", 0.1667, 0.1667, 0.3723], ["C", 0.3333, 0.5, 0.3723], ["C", 0.5, 0.8333, 0.3723], ["C", 0.5, 0.3333, 0.3723], ["C", 0.6667, 0.6667, 0.3723], ["C", 0.8333, 0.0, 0.3723], ["C", 0.6667, 0.1667, 0.3723], ["C", 0.8333, 0.5, 0.3723], ["C", 0.0, 0.8333, 0.3723], ["C", 0.0, 0.3333, 0.3723], ["H", 0.1667, 0.6667, 0.3485], ["H", 0.3333, 0.0, 0.3485], ["H", 0.1667, 0.1667, 0.3485], ["H", 0.3333, 0.5, 0.3485], ["H", 0.5, 0.8333, 0.3485], ["H", 0.5, 0.3333, 0.3485], ["H", 0.6667, 0.6667, 0.3485], ["H", 0.8333, 0.0, 0.3485], ["H", 0.6667, 0.1667, 0.3485], ["H", 0.8333, 0.5, 0.3485], ["H", 0.0, 0.8333, 0.3485], ["H", 0.0, 0.3333, 0.3485], ["Si", 0.9995, 0.5023, 0.0009], ["Si", 0.165, 0.8327, 0.9993], ["Si", 0.0047, 1.0, 0.9995], ["Si", 0.1606, 0.3298, 0.0017], ["Si", 0.3341, 0.6665, 0.9995], ["Si", 0.3361, 0.1747, 0.9995], ["Si", 0.4974, 0.5041, 0.0013], ["Si", 0.6698, 0.8391, 0.9975], ["Si", 0.498, 0.0026, 0.9986], ["Si", 0.6674, 0.3346, 0.9999], ["Si", 0.8326, 0.6674, 0.9985], ["Si", 0.8322, 0.1714, 0.0006], ["C", 0.1688, 0.6693, 0.0136], ["C", 0.3317, 0.0022, 0.0127], ["C", 0.1674, 0.1666, 0.0145], ["C", 0.3296, 0.4997, 0.0148], ["C", 0.5009, 0.8361, 0.0125], ["C", 0.5024, 0.338, 0.0141], ["C", 0.6678, 0.6712, 0.0128], ["C", 0.8362, 0.0034, 0.0128], ["C", 0.6637, 0.1667, 0.014], ["C", 0.8318, 0.5018, 0.0139], ["C", 0.9992, 0.8314, 0.0136], ["C", 0.9972, 0.3349, 0.015], ["Si", 0.1674, 0.6674, 0.056], ["Si", 0.3329, 0.0002, 0.0555], ["Si", 0.1668, 0.1663, 0.0563], ["Si", 0.3326, 0.5001, 0.0565], ["Si", 0.5005, 0.834, 0.0554], ["Si", 0.5005, 0.334, 0.0561], ["Si", 0.6673, 0.668, 0.0555], ["Si", 0.8337, 0.0003, 0.0555], ["Si", 0.6659, 0.1664, 0.0561], ["Si", 0.8327, 0.5004, 0.056], ["Si", 0.9998, 0.8327, 0.0559], ["Si", 0.9993, 0.3335, 0.0566], ["C", 0.1667, 0.5, 0.07], ["C", 0.3333, 0.8333, 0.07], ["C", 0.1667, 1.0, 0.07], ["C", 0.3333, 0.3333, 0.07], ["C", 0.5, 0.6667, 0.07], ["C", 0.5, 0.1667, 0.07], ["C", 0.6667, 0.5, 0.07], ["C", 0.8333, 0.8333, 0.07], ["C", 0.6667, 1.0, 0.07], ["C", 0.8333, 0.3333, 0.07], ["C", 0.0, 0.6667, 0.07], ["C", 0.0, 0.1667, 0.07], ["Si", 0.1667, 0.5, 0.1123], ["Si", 0.3333, 0.8333, 0.1123], ["Si", 0.1667, 1.0, 0.1123], ["Si", 0.3333, 0.3333, 0.1123], ["Si", 0.5, 0.6667, 0.1123], ["Si", 0.5, 0.1667, 0.1123], ["Si", 0.6667, 0.5, 0.1123], ["Si", 0.8333, 0.8333, 0.1123], ["Si", 0.6667, 1.0, 0.1123], ["Si", 0.8333, 0.3333, 0.1123], ["Si", 0.0, 0.6667, 0.1123], ["Si", 0.0, 0.1667, 0.1123], ["C", 0.1667, 0.6667, 0.1263], ["C", 0.3333, 0.0, 0.1263], ["C", 0.1667, 0.1667, 0.1263], ["C", 0.3333, 0.5, 0.1263], ["C", 0.5, 0.8333, 0.1263], ["C", 0.5, 0.3333, 0.1263], ["C", 0.6667, 0.6667, 0.1263], ["C", 0.8333, 0.0, 0.1263], ["C", 0.6667, 0.1667, 0.1263], ["C", 0.8333, 0.5, 0.1263], ["C", 0.0, 0.8333, 0.1263], ["C", 0.0, 0.3333, 0.1263], ["Si", 0.1667, 0.6667, 0.1684], ["Si", 0.3333, 0.0, 0.1684], ["Si", 0.1667, 0.1667, 0.1684], ["Si", 0.3333, 0.5, 0.1684], ["Si", 0.5, 0.8333, 0.1684], ["Si", 0.5, 0.3333, 0.1684], ["Si", 0.6667, 0.6667, 0.1684], ["Si", 0.8333, 0.0, 0.1684], ["Si", 0.6667, 0.1667, 0.1684], ["Si", 0.8333, 0.5, 0.1684], ["Si", 0.0, 0.8333, 0.1684], ["Si", 0.0, 0.3333, 0.1684], ["C", 1.0, 0.5, 0.1823], ["C", 0.1667, 0.8333, 0.1823], ["C", 0.0, 0.0, 0.1823], ["C", 0.1667, 0.3333, 0.1823], ["C", 0.3333, 0.6667, 0.1823], ["C", 0.3333, 0.1667, 0.1823], ["C", 0.5, 0.5, 0.1823], ["C", 0.6667, 0.8333, 0.1823], ["C", 0.5, 1.0, 0.1823], ["C", 0.6667, 0.3333, 0.1823], ["C", 0.8333, 0.6667, 0.1823], ["C", 0.8333, 0.1667, 0.1823], ["Si", 1.0, 0.5, 0.2245], ["Si", 0.1667, 0.8333, 0.2245], ["Si", 0.0, 0.0, 0.2245], ["Si", 0.1667, 0.3333, 0.2245], ["Si", 0.3333, 0.6667, 0.2245], ["Si", 0.3333, 0.1667, 0.2245], ["Si", 0.5, 0.5, 0.2245], ["Si", 0.6667, 0.8333, 0.2245], ["Si", 0.5, 1.0, 0.2245], ["Si", 0.6667, 0.3333, 0.2245], ["Si", 0.8333, 0.6667, 0.2245], ["Si", 0.8333, 0.1667, 0.2245], ["C", 0.1667, 0.6667, 0.2386], ["C", 0.3333, 0.0, 0.2386], ["C", 0.1667, 0.1667, 0.2386], ["C", 0.3333, 0.5, 0.2386], ["C", 0.5, 0.8333, 0.2386], ["C", 0.5, 0.3333, 0.2386], ["C", 0.6667, 0.6667, 0.2386], ["C", 0.8333, 0.0, 0.2386], ["C", 0.6667, 0.1667, 0.2386], ["C", 0.8333, 0.5, 0.2386], ["C", 0.0, 0.8333, 0.2386], ["C", 0.0, 0.3333, 0.2386], ["H", 0.1667, 0.6667, 0.2624], ["H", 0.3333, 0.0, 0.2624], ["H", 0.1667, 0.1667, 0.2624], ["H", 0.3333, 0.5, 0.2624], ["H", 0.5, 0.8333, 0.2624], ["H", 0.5, 0.3333, 0.2624], ["H", 0.6667, 0.6667, 0.2624], ["H", 0.8333, 0.0, 0.2624], ["H", 0.6667, 0.1667, 0.2624], ["H", 0.8333, 0.5, 0.2624], ["H", 0.0, 0.8333, 0.2624], ["H", 0.0, 0.3333, 0.2624], ["O", 0.6376, 0.4913, 0.7028], ["O", 0.3524, 0.3955, 0.9124], ["O", 0.6296, 0.4697, 0.8135], ["Y", 0.5949, 0.6195, 0.8603], ["O", 0.3249, 0.8614, 0.7303], ["O", 0.1775, 0.4882, 0.9168], ["O", 0.6659, 0.3266, 0.9631], ["Ga", 0.5002, 0.316, 0.713], ["O", 0.5757, 0.9491, 0.7679], ["O", 0.2153, 0.5878, 0.8619], ["O", 0.9918, 0.6181, 0.9073], ["O", 0.8702, 0.057, 0.8265], ["Y", 0.1178, 0.6713, 0.758], ["O", 0.6815, 0.0379, 0.9145], ["O", 0.16, 0.8314, 0.9617], ["O", 0.6397, 0.0105, 0.6962], ["O", 0.8503, 0.6809, 0.6462], ["O", 0.824, 0.4026, 0.8533], ["O", 0.5022, 0.5217, 0.6487], ["Y", 0.6386, 0.1349, 0.7393], ["O", 0.0147, 0.9935, 0.9633], ["Y", 0.8614, 0.2058, 0.8645], ["Ga", 0.2986, 0.4673, 0.9458], ["O", 0.6842, 0.8427, 0.6491], ["O", 0.071, 0.4309, 0.7599], ["Y", 0.2955, 0.5726, 0.8182], ["Ga", 0.8711, 0.759, 0.7399], ["O", 0.8355, 0.3305, 0.9108], ["O", 0.6806, 0.5239, 0.8947], ["Ga", 0.4502, 0.7946, 0.7447], ["Ga", 0.1616, 0.4936, 0.6654], ["O", 0.3541, 0.8489, 0.8264], ["Y", 0.5996, 0.9299, 0.8164], ["O", 0.6337, 0.0773, 0.8537], ["Ga", 0.7812, 0.0114, 0.6719], ["O", 0.8161, 0.7451, 0.8407], ["Y", 0.3327, 0.9304, 0.6825], ["O", 0.3666, 0.4431, 0.8507], ["Ga", 0.6712, 0.179, 0.9385], ["O", 0.869, 0.7422, 0.6985], ["O", 0.1617, 0.9811, 0.6966], ["Y", 0.2832, 0.0218, 0.9316], ["Ga", 0.3021, 0.9867, 0.8234], ["O", 0.4951, 0.0093, 0.9613], ["Y", 0.1761, 0.7593, 0.8709], ["O", 0.4042, 0.1431, 0.8507], ["Y", 0.8404, 0.5206, 0.6816], ["O", 0.0517, 0.8356, 0.7562], ["O", 0.3205, 0.1647, 0.6481], ["Y", 0.0065, 0.2253, 0.7888], ["O", 0.9864, 0.6216, 0.8057], ["O", 0.0038, 0.4993, 0.6481], ["O", 0.8136, 0.1634, 0.6469], ["Ga", 0.8152, 0.4742, 0.8887], ["O", 0.9404, 0.0675, 0.6946], ["O", 0.1478, 0.3218, 0.9656], ["O", 0.4949, 0.1506, 0.6992], ["Y", 0.6083, 0.6647, 0.6858], ["Ga", 0.6513, 0.1755, 0.6716], ["Ga", 0.9882, 0.7546, 0.9368], ["O", 0.8328, 0.6668, 0.9614], ["O", 0.9984, 0.5157, 0.9654], ["Ga", 0.009, 0.4669, 0.9286], ["O", 0.8608, 0.1812, 0.7462], ["O", 0.361, 0.9098, 0.8982], ["O", 0.8277, 0.1826, 0.9639], ["O", 0.027, 0.3641, 0.8258], ["Ga", 0.3047, 0.5075, 0.8854], ["O", 0.482, 0.5061, 0.965], ["Y", 0.5392, 0.3945, 0.9317], ["O", 0.5045, 0.0192, 0.6467], ["Ga", 0.9642, 0.3722, 0.7239], ["O", 0.7871, 0.3054, 0.7024], ["O", 0.1633, 0.3399, 0.6452], ["O", 0.6778, 0.8553, 0.9608], ["Y", 0.4985, 0.8304, 0.9286], ["Ga", 0.8268, 0.6506, 0.8086], ["Y", 0.8811, 0.0462, 0.9357], ["O", 0.5232, 0.1909, 0.9122], ["O", 0.0629, 0.8935, 0.9065], ["Ga", 0.6712, 0.4111, 0.7766], ["O", 0.9593, 0.1034, 0.89], ["Ga", 0.0074, 0.8558, 0.6697], ["O", 0.5307, 0.7121, 0.8241], ["Y", 0.9733, 0.9539, 0.8591], ["O", 0.152, 0.83, 0.6478], ["O", 0.7768, 0.6083, 0.7676], ["Y", 0.2818, 0.4544, 0.7436], ["Y", 0.2269, 0.0522, 0.7468], ["O", 0.7641, 0.849, 0.7411], ["O", 0.1312, 0.3994, 0.7012], ["O", 0.318, 0.6574, 0.7711], ["Y", 0.3982, 0.3056, 0.819], ["O", 0.6803, 0.336, 0.648], ["O", 0.3159, 0.6626, 0.6499], ["Y", 0.1723, 0.1899, 0.6787], ["O", 0.317, 0.2841, 0.7186], ["O", 0.1267, 0.9007, 0.8425], ["Ga", 0.9035, 0.4297, 0.816], ["O", 0.0018, 0.5677, 0.7174], ["O", 0.3105, 0.0985, 0.7924], ["Ga", 0.4998, 0.0853, 0.8773], ["O", 0.7725, 0.3193, 0.7862], ["O", 0.5346, 0.2769, 0.7524], ["O", 0.2676, 0.3695, 0.7903], ["O", 0.3411, 0.6569, 0.9627], ["O", 0.4876, 0.6805, 0.8943], ["O", 0.3492, 0.1926, 0.9632], ["Ga", 0.8944, 0.0358, 0.7341], ["O", 0.4522, 0.6566, 0.7194], ["O", 0.0687, 0.1159, 0.7546], ["O", 0.0027, 0.9986, 0.6459]]}, "structure_after_r2scan": {"lattice_angstrom": [[9.228, 5.328, 0.0], [-9.228, 5.328, 0.0], [0.0, 0.0, 44.86]], "sites_fractional": [["Si", 0.9997, 0.499, 0.6109], ["Si", 0.1639, 0.8313, 0.6107], ["Si", 0.0016, 0.9991, 0.6094], ["Si", 0.1665, 0.3323, 0.6088], ["Si", 0.3311, 0.6655, 0.6125], ["Si", 0.3327, 0.1663, 0.6123], ["Si", 0.4995, 0.5013, 0.6129], ["Si", 0.6694, 0.8329, 0.6116], ["Si", 0.4999, 0.002, 0.6104], ["Si", 0.6667, 0.3327, 0.6116], ["Si", 0.8346, 0.6676, 0.6102], ["Si", 0.8305, 0.1659, 0.61], ["C", 0.1662, 0.6659, 0.5973], ["C", 0.3317, 0.9987, 0.5973], ["C", 0.1672, 0.1663, 0.5963], ["C", 0.3337, 0.5014, 0.5972], ["C", 0.5002, 0.8324, 0.5987], ["C", 0.5002, 0.3341, 0.5983], ["C", 0.6667, 0.6666, 0.5974], ["C", 0.8335, 0.0001, 0.5971], ["C", 0.6658, 0.1672, 0.5963], ["C", 0.8333, 0.4994, 0.5974], ["C", 0.0002, 0.8328, 0.596], ["C", 0.9981, 0.3323, 0.5967], ["Si", 0.1667, 0.6664, 0.555], ["Si", 0.3328, 0.9998, 0.5551], ["Si", 0.1671, 0.1665, 0.5546], ["Si", 0.3339, 0.5007, 0.5551], ["Si", 0.4997, 0.8324, 0.5555], ["Si", 0.5, 0.3335, 0.5556], ["Si", 0.6663, 0.6665, 0.5552], ["Si", 0.8331, 0.9998, 0.5548], ["Si", 0.6663, 0.167, 0.5546], ["Si", 0.8332, 0.4997, 0.555], ["Si", 0.0002, 0.8332, 0.5544], ["Si", 0.9993, 0.3332, 0.5546], ["C", 0.1667, 0.5, 0.5408], ["C", 0.3333, 0.8333, 0.5408], ["C", 0.1667, 1.0, 0.5408], ["C", 0.3333, 0.3333, 0.5408], ["C", 0.5, 0.6667, 0.5408], ["C", 0.5, 0.1667, 0.5408], ["C", 0.6667, 0.5, 0.5408], ["C", 0.8333, 0.8333, 0.5408], ["C", 0.6667, 1.0, 0.5408], ["C", 0.8333, 0.3333, 0.5408], ["C", 0.0, 0.6667, 0.5408], ["C", 0.0, 0.1667, 0.5408], ["Si", 0.1667, 0.5, 0.4986], ["Si", 0.3333, 0.8333, 0.4986], ["Si", 0.1667, 1.0, 0.4986], ["Si", 0.3333, 0.3333, 0.4986], ["Si", 0.5, 0.6667, 0.4986], ["Si", 0.5, 0.1667, 0.4986], ["Si", 0.6667, 0.5, 0.4986], ["Si", 0.8333, 0.8333, 0.4986], ["Si", 0.6667, 1.0, 0.4986], ["Si", 0.8333, 0.3333, 0.4986], ["Si", 0.0, 0.6667, 0.4986], ["Si", 0.0, 0.1667, 0.4986], ["C", 0.1667, 0.6667, 0.4846], ["C", 0.3333, 0.0, 0.4846], ["C", 0.1667, 0.1667, 0.4846], ["C", 0.3333, 0.5, 0.4846], ["C", 0.5, 0.8333, 0.4846], ["C", 0.5, 0.3333, 0.4846], ["C", 0.6667, 0.6667, 0.4846], ["C", 0.8333, 0.0, 0.4846], ["C", 0.6667, 0.1667, 0.4846], ["C", 0.8333, 0.5, 0.4846], ["C", 0.0, 0.8333, 0.4846], ["C", 0.0, 0.3333, 0.4846], ["Si", 0.1667, 0.6667, 0.4425], ["Si", 0.3333, 0.0, 0.4425], ["Si", 0.1667, 0.1667, 0.4425], ["Si", 0.3333, 0.5, 0.4425], ["Si", 0.5, 0.8333, 0.4425], ["Si", 0.5, 0.3333, 0.4425], ["Si", 0.6667, 0.6667, 0.4425], ["Si", 0.8333, 0.0, 0.4425], ["Si", 0.6667, 0.1667, 0.4425], ["Si", 0.8333, 0.5, 0.4425], ["Si", 0.0, 0.8333, 0.4425], ["Si", 0.0, 0.3333, 0.4425], ["C", 1.0, 0.5, 0.4286], ["C", 0.1667, 0.8333, 0.4286], ["C", 0.0, 0.0, 0.4286], ["C", 0.1667, 0.3333, 0.4286], ["C", 0.3333, 0.6667, 0.4286], ["C", 0.3333, 0.1667, 0.4286], ["C", 0.5, 0.5, 0.4286], ["C", 0.6667, 0.8333, 0.4286], ["C", 0.5, 1.0, 0.4286], ["C", 0.6667, 0.3333, 0.4286], ["C", 0.8333, 0.6667, 0.4286], ["C", 0.8333, 0.1667, 0.4286], ["Si", 1.0, 0.5, 0.3864], ["Si", 0.1667, 0.8333, 0.3864], ["Si", 0.0, 0.0, 0.3864], ["Si", 0.1667, 0.3333, 0.3864], ["Si", 0.3333, 0.6667, 0.3864], ["Si", 0.3333, 0.1667, 0.3864], ["Si", 0.5, 0.5, 0.3864], ["Si", 0.6667, 0.8333, 0.3864], ["Si", 0.5, 1.0, 0.3864], ["Si", 0.6667, 0.3333, 0.3864], ["Si", 0.8333, 0.6667, 0.3864], ["Si", 0.8333, 0.1667, 0.3864], ["C", 0.1667, 0.6667, 0.3723], ["C", 0.3333, 0.0, 0.3723], ["C", 0.1667, 0.1667, 0.3723], ["C", 0.3333, 0.5, 0.3723], ["C", 0.5, 0.8333, 0.3723], ["C", 0.5, 0.3333, 0.3723], ["C", 0.6667, 0.6667, 0.3723], ["C", 0.8333, 0.0, 0.3723], ["C", 0.6667, 0.1667, 0.3723], ["C", 0.8333, 0.5, 0.3723], ["C", 0.0, 0.8333, 0.3723], ["C", 0.0, 0.3333, 0.3723], ["H", 0.1667, 0.6667, 0.3485], ["H", 0.3333, 0.0, 0.3485], ["H", 0.1667, 0.1667, 0.3485], ["H", 0.3333, 0.5, 0.3485], ["H", 0.5, 0.8333, 0.3485], ["H", 0.5, 0.3333, 0.3485], ["H", 0.6667, 0.6667, 0.3485], ["H", 0.8333, 0.0, 0.3485], ["H", 0.6667, 0.1667, 0.3485], ["H", 0.8333, 0.5, 0.3485], ["H", 0.0, 0.8333, 0.3485], ["H", 0.0, 0.3333, 0.3485], ["Si", 1.0, 0.5004, 0.0009], ["Si", 0.1652, 0.8302, 1.0], ["Si", 0.0048, 0.9986, 0.9997], ["Si", 0.1607, 0.3291, 0.0015], ["Si", 0.3351, 0.6647, 0.0001], ["Si", 0.3359, 0.1719, 0.9993], ["Si", 0.4981, 0.5014, 0.0012], ["Si", 0.6697, 0.8362, 0.9979], ["Si", 0.498, 0.9995, 0.9989], ["Si", 0.6681, 0.3321, 0.9998], ["Si", 0.8335, 0.6659, 0.9985], ["Si", 0.8324, 0.1684, 0.0009], ["C", 0.169, 0.6669, 0.0139], ["C", 0.332, 0.0004, 0.0127], ["C", 0.1681, 0.1663, 0.0142], ["C", 0.3304, 0.4976, 0.0148], ["C", 0.5015, 0.8343, 0.0129], ["C", 0.5028, 0.3356, 0.0138], ["C", 0.6679, 0.6686, 0.0127], ["C", 0.8362, 0.0012, 0.0131], ["C", 0.6641, 0.1646, 0.014], ["C", 0.8324, 0.5, 0.0137], ["C", 0.9996, 0.8302, 0.0138], ["C", 0.9974, 0.3333, 0.0149], ["Si", 0.1673, 0.6669, 0.056], ["Si", 0.3329, 1.0, 0.0556], ["Si", 0.167, 0.1663, 0.0561], ["Si", 0.3325, 0.4995, 0.0564], ["Si", 0.5005, 0.8337, 0.0555], ["Si", 0.5005, 0.3336, 0.056], ["Si", 0.6673, 0.6674, 0.0555], ["Si", 0.8337, 1.0, 0.0556], ["Si", 0.6659, 0.166, 0.056], ["Si", 0.8327, 0.5001, 0.0559], ["Si", 0.9997, 0.8324, 0.0559], ["Si", 0.9993, 0.3332, 0.0565], ["C", 0.1667, 0.5, 0.07], ["C", 0.3333, 0.8333, 0.07], ["C", 0.1667, 1.0, 0.07], ["C", 0.3333, 0.3333, 0.07], ["C", 0.5, 0.6667, 0.07], ["C", 0.5, 0.1667, 0.07], ["C", 0.6667, 0.5, 0.07], ["C", 0.8333, 0.8333, 0.07], ["C", 0.6667, 1.0, 0.07], ["C", 0.8333, 0.3333, 0.07], ["C", 0.0, 0.6667, 0.07], ["C", 0.0, 0.1667, 0.07], ["Si", 0.1667, 0.5, 0.1123], ["Si", 0.3333, 0.8333, 0.1123], ["Si", 0.1667, 1.0, 0.1123], ["Si", 0.3333, 0.3333, 0.1123], ["Si", 0.5, 0.6667, 0.1123], ["Si", 0.5, 0.1667, 0.1123], ["Si", 0.6667, 0.5, 0.1123], ["Si", 0.8333, 0.8333, 0.1123], ["Si", 0.6667, 1.0, 0.1123], ["Si", 0.8333, 0.3333, 0.1123], ["Si", 0.0, 0.6667, 0.1123], ["Si", 0.0, 0.1667, 0.1123], ["C", 0.1667, 0.6667, 0.1263], ["C", 0.3333, 0.0, 0.1263], ["C", 0.1667, 0.1667, 0.1263], ["C", 0.3333, 0.5, 0.1263], ["C", 0.5, 0.8333, 0.1263], ["C", 0.5, 0.3333, 0.1263], ["C", 0.6667, 0.6667, 0.1263], ["C", 0.8333, 0.0, 0.1263], ["C", 0.6667, 0.1667, 0.1263], ["C", 0.8333, 0.5, 0.1263], ["C", 0.0, 0.8333, 0.1263], ["C", 0.0, 0.3333, 0.1263], ["Si", 0.1667, 0.6667, 0.1684], ["Si", 0.3333, 0.0, 0.1684], ["Si", 0.1667, 0.1667, 0.1684], ["Si", 0.3333, 0.5, 0.1684], ["Si", 0.5, 0.8333, 0.1684], ["Si", 0.5, 0.3333, 0.1684], ["Si", 0.6667, 0.6667, 0.1684], ["Si", 0.8333, 0.0, 0.1684], ["Si", 0.6667, 0.1667, 0.1684], ["Si", 0.8333, 0.5, 0.1684], ["Si", 0.0, 0.8333, 0.1684], ["Si", 0.0, 0.3333, 0.1684], ["C", 1.0, 0.5, 0.1823], ["C", 0.1667, 0.8333, 0.1823], ["C", 0.0, 0.0, 0.1823], ["C", 0.1667, 0.3333, 0.1823], ["C", 0.3333, 0.6667, 0.1823], ["C", 0.3333, 0.1667, 0.1823], ["C", 0.5, 0.5, 0.1823], ["C", 0.6667, 0.8333, 0.1823], ["C", 0.5, 1.0, 0.1823], ["C", 0.6667, 0.3333, 0.1823], ["C", 0.8333, 0.6667, 0.1823], ["C", 0.8333, 0.1667, 0.1823], ["Si", 1.0, 0.5, 0.2245], ["Si", 0.1667, 0.8333, 0.2245], ["Si", 0.0, 0.0, 0.2245], ["Si", 0.1667, 0.3333, 0.2245], ["Si", 0.3333, 0.6667, 0.2245], ["Si", 0.3333, 0.1667, 0.2245], ["Si", 0.5, 0.5, 0.2245], ["Si", 0.6667, 0.8333, 0.2245], ["Si", 0.5, 1.0, 0.2245], ["Si", 0.6667, 0.3333, 0.2245], ["Si", 0.8333, 0.6667, 0.2245], ["Si", 0.8333, 0.1667, 0.2245], ["C", 0.1667, 0.6667, 0.2386], ["C", 0.3333, 0.0, 0.2386], ["C", 0.1667, 0.1667, 0.2386], ["C", 0.3333, 0.5, 0.2386], ["C", 0.5, 0.8333, 0.2386], ["C", 0.5, 0.3333, 0.2386], ["C", 0.6667, 0.6667, 0.2386], ["C", 0.8333, 0.0, 0.2386], ["C", 0.6667, 0.1667, 0.2386], ["C", 0.8333, 0.5, 0.2386], ["C", 0.0, 0.8333, 0.2386], ["C", 0.0, 0.3333, 0.2386], ["H", 0.1667, 0.6667, 0.2624], ["H", 0.3333, 0.0, 0.2624], ["H", 0.1667, 0.1667, 0.2624], ["H", 0.3333, 0.5, 0.2624], ["H", 0.5, 0.8333, 0.2624], ["H", 0.5, 0.3333, 0.2624], ["H", 0.6667, 0.6667, 0.2624], ["H", 0.8333, 0.0, 0.2624], ["H", 0.6667, 0.1667, 0.2624], ["H", 0.8333, 0.5, 0.2624], ["H", 0.0, 0.8333, 0.2624], ["H", 0.0, 0.3333, 0.2624], ["O", 0.6416, 0.4839, 0.7033], ["O", 0.346, 0.3834, 0.9128], ["O", 0.6351, 0.4578, 0.8139], ["Y", 0.601, 0.6047, 0.8597], ["O", 0.3268, 0.8508, 0.7298], ["O", 0.1953, 0.5089, 0.9171], ["O", 0.6661, 0.3211, 0.9628], ["Ga", 0.5038, 0.3076, 0.7131], ["O", 0.5802, 0.9391, 0.767], ["O", 0.2237, 0.5779, 0.8611], ["O", 0.9907, 0.6034, 0.9078], ["O", 0.8829, 0.0472, 0.8264], ["Y", 0.1221, 0.6606, 0.7582], ["O", 0.6778, 0.0271, 0.9146], ["O", 0.1618, 0.8261, 0.9624], ["O", 0.6434, 0.0036, 0.696], ["O", 0.8483, 0.6759, 0.6466], ["O", 0.8307, 0.3889, 0.8538], ["O", 0.5015, 0.5162, 0.6488], ["Y", 0.6423, 0.1257, 0.7388], ["O", 0.014, 0.9933, 0.9637], ["Y", 0.8672, 0.1911, 0.8635], ["Ga", 0.3031, 0.4668, 0.946], ["O", 0.685, 0.8373, 0.649], ["O", 0.0764, 0.4205, 0.7598], ["Y", 0.3032, 0.562, 0.8177], ["Ga", 0.8761, 0.7487, 0.7401], ["O", 0.8446, 0.3169, 0.9113], ["O", 0.6806, 0.505, 0.8945], ["Ga", 0.4537, 0.785, 0.7439], ["Ga", 0.1632, 0.488, 0.6651], ["O", 0.3639, 0.8359, 0.8246], ["Y", 0.6033, 0.9159, 0.8153], ["O", 0.6393, 0.0612, 0.8534], ["Ga", 0.785, 0.0062, 0.6713], ["O", 0.8242, 0.7334, 0.8411], ["Y", 0.3336, 0.9201, 0.682], ["O", 0.3722, 0.4295, 0.8508], ["Ga", 0.6719, 0.1698, 0.9391], ["O", 0.8753, 0.7342, 0.6988], ["O", 0.164, 0.9735, 0.6967], ["Y", 0.2909, 0.011, 0.9322], ["Ga", 0.3074, 0.9702, 0.8234], ["O", 0.4944, 0.003, 0.9615], ["Y", 0.1754, 0.742, 0.8731], ["O", 0.4117, 0.1279, 0.8504], ["Y", 0.8438, 0.5137, 0.6814], ["O", 0.0561, 0.8248, 0.7567], ["O", 0.3218, 0.1613, 0.6482], ["Y", 0.0146, 0.215, 0.7882], ["O", 0.9893, 0.6077, 0.8056], ["O", 0.0054, 0.495, 0.6483], ["O", 0.8144, 0.1587, 0.647], ["Ga", 0.8166, 0.4561, 0.8894], ["O", 0.9416, 0.0592, 0.6945], ["O", 0.1468, 0.3255, 0.9652], ["O", 0.4966, 0.1414, 0.6994], ["Y", 0.6141, 0.6576, 0.6851], ["Ga", 0.653, 0.1687, 0.6714], ["Ga", 0.9922, 0.7415, 0.9374], ["O", 0.8347, 0.6656, 0.9615], ["O", 0.9993, 0.5139, 0.9652], ["Ga", 0.0157, 0.4558, 0.9296], ["O", 0.8644, 0.1717, 0.746], ["O", 0.3664, 0.8965, 0.8983], ["O", 0.8274, 0.1752, 0.9641], ["O", 0.0309, 0.3506, 0.8257], ["Ga", 0.3123, 0.5004, 0.8853], ["O", 0.4832, 0.5006, 0.9647], ["Y", 0.5357, 0.3833, 0.9316], ["O", 0.5045, 0.0143, 0.6468], ["Ga", 0.9679, 0.3629, 0.7238], ["O", 0.7895, 0.2978, 0.7026], ["O", 0.1632, 0.3339, 0.6454], ["O", 0.6774, 0.8498, 0.9612], ["Y", 0.4991, 0.8177, 0.9287], ["Ga", 0.8317, 0.6385, 0.8087], ["Y", 0.8772, 0.035, 0.9358], ["O", 0.5273, 0.1813, 0.9118], ["O", 0.0743, 0.8803, 0.9072], ["Ga", 0.6764, 0.4006, 0.7765], ["O", 0.9553, 0.082, 0.8899], ["Ga", 0.0086, 0.8504, 0.6695], ["O", 0.5379, 0.6993, 0.8238], ["Y", 0.9828, 0.9443, 0.8581], ["O", 0.1522, 0.8252, 0.6477], ["O", 0.7812, 0.5976, 0.7677], ["Y", 0.2872, 0.4462, 0.7432], ["Y", 0.2312, 0.0411, 0.7465], ["O", 0.7684, 0.8379, 0.7414], ["O", 0.1353, 0.3931, 0.701], ["O", 0.3232, 0.6471, 0.7706], ["Y", 0.4021, 0.2902, 0.819], ["O", 0.6811, 0.3309, 0.6483], ["O", 0.3153, 0.6593, 0.6499], ["Y", 0.1748, 0.1836, 0.6786], ["O", 0.3207, 0.2751, 0.7187], ["O", 0.1353, 0.8827, 0.8439], ["Ga", 0.9077, 0.4164, 0.8162], ["O", 0.0038, 0.5577, 0.7178], ["O", 0.3052, 0.0817, 0.7931], ["Ga", 0.5073, 0.071, 0.8775], ["O", 0.7745, 0.3064, 0.7865], ["O", 0.5376, 0.2665, 0.7526], ["O", 0.2733, 0.3584, 0.7902], ["O", 0.3463, 0.656, 0.9635], ["O", 0.499, 0.6702, 0.8942], ["O", 0.3494, 0.1857, 0.9627], ["Ga", 0.8959, 0.0248, 0.7338], ["O", 0.458, 0.6475, 0.719], ["O", 0.071, 0.1026, 0.7539], ["O", 0.0042, 0.9946, 0.6461]]}, "definitions": "The barrier for holes is the channel's valence edge less the insulator's, and that for electrons is the insulator's conduction edge less the channel's. By our own rule, the glass's valence edge passes over one filled level for every 20 anions, which in oxides usually puts it 0.2 to 0.7 eV under the highest, and with nitrogen can put it further. Its conduction edge passes over up to as many empty levels that are spread over fewer than ten atoms.", "run_times": ["r²SCAN and HSE06 on the channel's crystal (8 atoms): 8 s on 16 vCPUs (Intel Xeon).", "melt, quench and vibrations of the glass with PET-MAD, 6 runs (110 atoms): 2,255 to 2,352 s each on 4 vCPUs (AMD EPYC).", "r²SCAN relaxation of the glass in the DFT code, 6 runs (110 atoms): 158 to 882 s each on 16 vCPUs (AMD EPYC, Intel Xeon).", "levels of the glass in the DFT code, once with HSE06 and twice with dielectric-dependent PBE0, 6 runs (110 atoms): 280 to 1,529 s each on 16 vCPUs (AMD EPYC, Intel Xeon).", "melt and quench of the insulator on the channel with PET-MAD, 10 runs (280 atoms): 622 to 1,478 s each on 16 vCPUs (AMD EPYC, Intel Xeon).", "r²SCAN relaxation of the stack in the DFT code, 10 runs (376 atoms): 293 to 908 s each on 16 vCPUs (AMD EPYC, Intel Xeon)."]}